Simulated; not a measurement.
{"formula": "Sr3Ag7In2", "space_group": "R-3m", "property": "orbital make-up of the electronic states", "method": {"name": "r²SCAN, with Löwdin's projections of the states", "program": "our DFT code", "known_error": "In our tests on 61 crystals, our DFT code and VASP agreed within 0.05 eV on a centre and 1 point on a share nine times in ten, but another choice of orbitals often changes a share by 10 to 60% of itself, and typically moves a centre by 0.1 eV, or by 0.3 for an early metal's d and 0.7 for a metal's p."}, "notes": ["Our DFT code projects the states on free atoms' orbitals, made orthogonal by Löwdin's method, and our own script averages over energy, so counts and shares are approximate.", "A shell's centre is the mean energy of the middle 80% of its filled states, over all its element's atoms, and its marks are the means around their 10% and 90% points. Its count includes its share of the bonds, so a formally empty shell has one too.", "Energies are from the Fermi level, and states are counted down to −12 eV, or −17 for In 5s and In 5p. A shell may have gaps between its marks, so its centre is a mean and needn't be a level. Weight in a distant band can pull a mark far out, and the centre too.", "Densities of states are of both spins, and are converged to about 5%, except beside narrow peaks and in dips. Those at the Fermi level are averaged over about 0.1 eV, so beside a steep edge they take in its tail.", "The rest of the states lies in shells that aren't named, such as most elements' outer s, or in no orbital, as between the atoms. Most metals' empty p shells aren't projected on, so their neighbours' counts and shares take in part of that weight.", "The empty d shell of Sr is projected on for the shares, and not for the counts.", "The d shell of Sr is wide enough to take in part of the neighbours' states, so its weight at the Fermi level can be too high.", "These states are calculated without spin–orbit coupling, which would split In 5p."], "values": {"filled_shells": {"Ag 4d": {"electrons_per_atom": 9.9, "centre_eV": -4.98, "lower_mark_eV": -5.8, "upper_mark_eV": -4.1}, "In 5s": {"electrons_per_atom": 1.5, "centre_eV": -5.58, "lower_mark_eV": -8.0, "upper_mark_eV": -1.2}, "In 5p": {"electrons_per_atom": 2.6, "centre_eV": -2.82, "lower_mark_eV": -6.2, "upper_mark_eV": -0.5}}, "states_at_the_fermi_level_per_eV_per_atom": 0.52, "mean_states_per_eV_per_atom_in_ranges_from_the_fermi_level": {"−1.5 to 0 eV": 0.35, "−0.3 to 0 eV": 0.46, "0 to 0.3 eV": 0.48, "0 to 1.5 eV": 0.48}, "shares_at_the_fermi_level_percent": {"Sr 4d": 38, "In 5p": 15, "Ag 4d": 7, "In 5s": 3, "the rest": 36}, "states_at_the_fermi_level_per_eV_per_atom_of_its_element": {"Sr 4d": 0.8, "Ag 4d": 0.062, "In 5s": 0.11, "In 5p": 0.48}}, "structure": {"cell": {"a": 5.911, "c": 28.219}, "sites": [["Sr", "3a", 0, 0, 0], ["Sr", "6c", 0, 0, 0.1422], ["Ag", "3b", 0, 0, 0.5], ["Ag", "18h", 0.167, 0.833, 0.2494], ["In", "6c", 0, 0, 0.3318]], "relaxed_in": "r²SCAN", "starting_structure": "a calculated one from the Alexandria database"}, "ground_state": {"method": "r²SCAN", "program": "our DFT code", "energy_above_hull_meV_per_atom": 82, "magnetic_order": "none"}, "notes_on_the_results": {"notes": ["Within 1.5 eV of the Fermi level the density of states, per eV and atom and averaged over about 0.1 eV, is highest (0.60) at the upper end of that range. Within 1.5 eV of the Fermi level it is lowest (0.24) at −1.35 eV."]}, "run_times": {"this_property": ["Our DFT code, r²SCAN single point with density of states, 2 runs (12 atoms, 7×7×7 k-mesh, 13×13×13 k-mesh for the density of states): 32 to 39 s each on 16 vCPUs (AMD EPYC).", "Of these, the runs added for the analysis of the shells (methods run: r²SCAN) used 8.5 vCPU-minutes.", "Of these, the runs added for the analysis of the Fermi level (methods run: r²SCAN) used 10 vCPU-minutes.", "A calculation may also rest on runs that weren't added for it."]}}